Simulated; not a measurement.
{"formula": "Mg4Co5Te3O18", "space_group": "C2/c", "property": "magnetic ground state among collinear orders", "method": {"name": "r²SCAN+U (U = 2.3 eV on Co)", "program": "dft", "known_error": "On oxides and halides with a U in our tests, it told rightly whether a magnet has a net moment or is an antiferromagnet in 158 of 184, missed measured ordered moments by 0.3 μB on average, and gave an order to 10 of 11 that really have none. Its competing phases and elements may have used any of our builds. Put on one zero, their energies agreed within 0.13 meV per atom in nine of ten, but about one magnetic run in fifty ended in another state."}, "notes": ["The moments are spins alone, and a site's is that within a sphere whose radius is about 0.4 of its atom's shortest bond.", "A label such as Co1 counts that element's sites, in the structure's order.", "The values with spin–orbit coupling rest on a further run, with no atom moved and the spins started along c. All the others leave it out.", "In our tests on oxides, the gap in r²SCAN with a U missed measured ones by 0.5 eV on average, and was about as often too wide as too narrow."], "caution": "Some of these results are doubtful; see the notes after them.", "structure": {"cell": {"a": 14.845, "b": 8.835, "c": 10.37, "beta": 94.3}, "sites": [["Mg", "8f", 0.0242, 0.3456, 0.0419], ["Mg", "8f", 0.2041, 0.137, 0.9268], ["Co", "4e", 0, 0.8122, 0.25], ["Co", "8f", 0.1399, 0.1489, 0.2676], ["Co", "8f", 0.1649, 0.2873, 0.5555], ["Te", "4a", 0, 0, 0], ["Te", "8f", 0.1618, 0.4957, 0.8021], ["O", "8f", 0.0703, 0.0123, 0.6616], ["O", "8f", 0.0735, 0.1623, 0.9388], ["O", "8f", 0.0716, 0.1641, 0.4345], ["O", "8f", 0.0772, 0.492, 0.433], ["O", "8f", 0.0953, 0.342, 0.703], ["O", "8f", 0.1058, 0.3477, 0.1963], ["O", "8f", 0.2258, 0.3406, 0.3919], ["O", "8f", 0.2352, 0.3494, 0.8988], ["O", "8f", 0.2487, 0.0272, 0.327]], "relaxed_in": "r²SCAN+U (U = 2.3 eV on Co)", "starting_structure": "a calculated one from the Materials Project"}, "values": {"magnetic_order": "antiferromagnetic", "kind_of_order_is_decided_in_this_method": false, "net_moment_μB_per_formula_unit": 0.0, "site_moments_μB": {"Co1": [2.6, -2.6], "Co2": [2.53, -2.53], "Co3": [2.54, -2.54], "O3": [0.06, -0.06, 0.0], "O5": [0.07, -0.07, 0.01, -0.01], "O6": [0.04, -0.04], "O7": [0.09, -0.09, 0.04, -0.04], "O9": [0.05, -0.05, 0.01, -0.01]}, "with_spin_orbit": {"sizes_of_spin_moments_μB": {"Co": 2.55}}, "without_it_on_the_same_k_points": {"sizes_of_spin_moments_μB": {"Co": 2.55}}, "list_of_orders": [{"order": "spins opposed in none of the Co3–Co3 pairs at 2.93 Å, none of the Co2–Co3 pairs at 3.22 Å, all of the Co1–Co3 pairs at 3.40 Å and none of the Co1–Co2 pairs at 3.62 Å", "energy_meV_per_magnetic_atom": -3.5}, {"order": "spins opposed in none of the Co3–Co3 pairs at 2.93 Å, none of the Co2–Co3 pairs at 3.22 Å, none of the Co1–Co3 pairs at 3.40 Å and all of the Co1–Co2 pairs at 3.62 Å", "energy_meV_per_magnetic_atom": -3.5}, {"order": "the ground state's order (spins opposed in none of the Co3–Co3 pairs at 2.93 Å, half of the Co2–Co3 pairs at 3.22 Å, half of the Co1–Co3 pairs at 3.40 Å and all of the Co1–Co2 pairs at 3.62 Å)", "energy_meV_per_magnetic_atom": -3.4}, {"order": "spins opposed in all of the Co3–Co3 pairs at 2.93 Å, none of the Co2–Co3 pairs at 3.22 Å, none of the Co1–Co3 pairs at 3.40 Å and all of the Co1–Co2 pairs at 3.62 Å", "energy_meV_per_magnetic_atom": -2.5}, {"order": "parallel spins", "energy_meV_per_magnetic_atom": 0}]}, "ground_state": {"method": "r²SCAN+U", "program": "dft", "energy_above_hull_meV_per_atom": 16}, "notes_on_the_results": {"notes": ["By their coarse meshes of k-points, the list's energies can be several meV off.", "The magnetic order is undecided, since the lowest states are too close to rank with confidence. One of them has a net moment of 3.0 μB per formula unit, and the values are for another. Spins are parallel out to 2.93 Å, and opposed in half of the Co2–Co3 pairs at 3.22 Å and in half at 3.36 Å.", "No state is clearly lower than this one, of those found from 83 collinear starts. The list's distances and energies, per Co, are from rougher runs with fewer k-points, on the structure relaxed from parallel spins. With the full k-points, and relaxed only where that promised a gain, this state lies 3.4 meV per Co below parallel spins. Relaxing this order promised next to no gain, so its structure is the one to which the parallel start relaxed. The gap depends on the order: in r²SCAN+U and on the same k-points, another state, with a net moment of 3.0 μB per formula unit, has a gap that is 0.07 eV narrower. The list leaves out further states, from −3.2 up.", "The electrons with a U may settle in several states, and this is the lowest that a search found in this cell."]}}